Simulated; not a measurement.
{"formula": "W5Si3", "space_group": "I4/mcm", "property": "a calculation that gave no result", "of": {"calculation": "the Boltzmann equation for a metal", "settings": {"spin-orbit": true, "functional": "PBEsol"}}, "method": {"name": "An attempt at harmonic phonons and their coupling to the electrons by linear response in PBEsol, with spin–orbit coupling, and then at the Boltzmann equation", "program": "dft"}, "structure": {"cell": {"a": 9.618, "c": 4.941}, "sites": [["W", "4b", 0, 0.5, 0.25], ["W", "16k", 0.0755, 0.2236, 0], ["Si", "4a", 0, 0, 0.25], ["Si", "8h", 0.1678, 0.6678, 0]], "relaxed_in": "r²SCAN", "starting_structure": "a calculated one from the Materials Project"}, "ground_state": {"method": "r²SCAN", "program": "dft", "energy_above_hull_meV_per_atom": 20, "magnetic_order": "none"}, "notes_on_the_results": {"notes": ["No value is given. The calculation needed more memory than a run is given here. For the linear response, the crystal was first relaxed again in PBEsol, where its volume is 0.7% smaller. The second relaxation has no spin–orbit coupling."]}, "run_times": {"this_calculation": ["PBEsol single point, 2 runs (16 atoms): 6 s (45 k-points) and 12 s (384 k-points) on 4 vCPUs (AMD EPYC).", "PBEsol relaxation (16 atoms, 160 k-points, 5 steps): 12 s on 4 vCPUs (AMD EPYC).", "PBEsol+SOC DFPT electron–phonon coupling with its ground state, Boltzmann resistivity and Eliashberg equations, out of memory (16 atoms, 6×6×6 k-mesh, 3×3×3 q-mesh): 8.8 h on 60 vCPUs (AMD EPYC).", "Together these used 527 vCPU-hours."]}}